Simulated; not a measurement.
{"fragment": "SiOH", "formula": "SiHO", "face": "tetragonal WSi₂(112)", "about": "Part of a network of reactions for the thermal atomic layer deposition of WSi2 on itself. The slab was cut from the crystal at rev-vdW-DF2's lattice (a = 3.226, c = 7.858 Å), and is 8.4 Å thick, with its lowest 57% of atoms held and Si outermost. In rev-vdW-DF2 it had the lowest surface energy of 19 endings of 9 low-index faces that aren't polar, each in its smallest cell, at chemical potentials midway between those of the film's equilibria with its two neighbouring solids. In rev-vdW-DF2's tests of this slab with Cl, CO and an adatom, a finer k-mesh than the energies' moved an energy of adsorption by up to 0.005 eV (0.3%), a wider cell (where the site was the same) by 0.04 eV (2.4%), and more held layers by 0.09 eV (5.5%), where the percentages are of those energies' mean size. Its outer atoms shift off their symmetric places, in patterns that lie within 0.02 eV a cell of one another. The film is taken to be this form of the crystal, though it may grow in another, or be amorphous.", "method": "Plane-wave PAW DFT. rev-vdW-DF2 made the structures and vibrations, from starts that learned potentials proposed, and r²SCAN+rVV10, optB88-vdW and RPBE are single points on those structures. optB88-vdW is close kin to rev-vdW-DF2, so their agreement shows little, and RPBE has no dispersion, so it binds large fragments too weakly. A star marks what is adsorbed. Each fragment is alone in its cell on a clean face, where a film that grows is crowded and rough. Energies are electronic, with no zero-point energy unless they say so. The slab is W24Si60, with its lowest 48 atoms held, in a cell of 1.24 nm² by 25 Å, with a dipole correction. Its k-mesh is 2×2 shifted for structures and 3×3 for energies, which are extrapolated from a Gaussian smearing of 0.2 eV. Each energy had a search for lower electronic states. rev-vdW-DF2's also tested for a magnet, and the other methods have spin only where it found one. Free molecules and solids were relaxed in rev-vdW-DF2 too, in cells and meshes of their own, and each method has one cutoff for them and the slab. Atoms count as bonded within 1.22 times the sum of their covalent radii plus 0.1 Å, and hollows of different stacking aren't told apart. Wavenumbers are with the slab held still, so by the reduced mass the stretch of a bond to one of its atoms is too low, by up to about half where that atom is much the lighter.", "search": "The learned potential PET-MAD relaxed 40 starts, which were made by docking it at random sites. It then tried 16 changes to the lowest. Another learned potential relaxed 96 more starts. DFT relaxed 7 of the proposed structures.", "known_errors": ["Against 9 binding energies of H, O and small molecules on Ru, Rh and Ir, derived from measurements, the mean absolute error was 0.33 eV (29% of the mean size) in rev-vdW-DF2, 0.49 (43%) in r²SCAN+rVV10, 0.33 (29%) in optB88-vdW and 0.29 (25%) in RPBE. In rev-vdW-DF2, all of them were too strong. RPBE's error is mostly that of NH₃ and two alkanes, which it binds too weakly or not at all. In rev-vdW-DF2, 7 differences between them of over 0.2 eV (0.61 on average) were 25% off, and 100% had the right sign. So rev-vdW-DF2 missed our pass mark (0.2 eV and 25%, with differences under 50% off and 85% right in sign). Trends between faces are barely tested. No measured case had a halogen, a precursor or a large ligand, or was on Mo or a compound.", "A random 75 early fragments were searched again, about three times as hard and from another seed. In rev-vdW-DF2 that found a state over 0.1 eV lower (3% of a mean formation energy) in 6 of them, by at most 0.8 eV. The larger ones among them had had about 50 to 65 starts on PET-MAD, where later ones have 112."], "first_starts_that_became_something_else_on_PET-MAD": {"OH* + Si*": 4}, "formation_energy_eV": {"reaction": "H2O(g) + SiH4(g) → SiOH* + 2.5 H2(g)", "rev-vdW-DF2": -0.96, "r²SCAN+rVV10": -1.08, "optB88-vdW": -0.84, "RPBE": -0.46, "range": "0.62 eV, 74% of their mean size (0.24 eV without RPBE)", "signs": "agree"}, "in_rev-vdW-DF2": {"bonded": "Si to 4 Si and 1 W", "bonds_to_the_slab_Å": {"Si3–Si(s)": [2.34, 2.48, 2.54, 2.69], "Si3–W(s)": [2.64]}, "own_bonds_Å": {"O1–H2": 0.98, "O1–Si3": 1.66}, "bader_charge_e": 0.01, "bader_charges_e": {"O1": -1.38, "H2": 0.57, "Si3": 0.82}, "work_function_eV": {"clean": 4.63, "with_it": 4.67}, "d_band_centre_of_the_bonded_atoms_when_clean_eV": -0.31, "largest_move_of_a_slab_atom_Å": 0.67, "wavenumbers_cm-1": "120 123 174 206 236 239 784 859 3633", "poses_and_their_eV_above_it_on_the_structures_mesh": [["Si to 4 Si and 1 W", 0.0], ["Si to 2 Si and 1 W", 0.0], ["Si to 2 Si and 1 W", 0.02], ["Si to 4 Si and 1 W", 0.04]], "structure_Å": "O1 0.00 0.00 2.07; H2 0.85 -0.48 2.13; Si3 -0.58 0.17 0.53; Si(s) -0.01 -0.29 -1.84; W(s) -0.80 2.16 -1.20; Si(s) -1.70 -1.87 -0.47; Si(s) 1.61 1.35 -0.49; Si(s) -2.77 0.90 0.12"}, "run_times": ["a search for a fragment's poses with the learned potential PET-MAD (87 atoms): 181 s on 16 vCPUs (Intel Xeon).", "relaxations with a learned potential, and not DFT (87 atoms): 10 s on one shared H100.", "rev-vdW-DF2 relaxation of a slab, 8 runs (84 to 87 atoms): 26 to 536 s each on 16 vCPUs (AMD EPYC, Intel Xeon).", "rev-vdW-DF2 single point on a slab, with a search for lower electronic states, 4 runs (84 to 87 atoms): 16 to 285 s each on 16 vCPUs (AMD EPYC).", "r²SCAN+rVV10 single point on a slab, with a search for lower electronic states, 2 runs (84 to 87 atoms): 82 to 147 s each on 16 vCPUs (AMD EPYC).", "optB88-vdW single point on a slab, with a search for lower electronic states, 2 runs (84 to 87 atoms): 29 to 53 s each on 16 vCPUs (AMD EPYC).", "RPBE single point on a slab, with a search for lower electronic states, 2 runs (84 to 87 atoms): 19 to 50 s each on 16 vCPUs (AMD EPYC).", "rev-vdW-DF2 force constants of an adsorbate by finite differences in the DFT code (87 atoms): 318 s on 16 vCPUs (AMD EPYC)."]}